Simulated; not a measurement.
{"formula": "YCuSb2", "space_group": "P4/nmm", "property": "phonon spectrum", "method": {"name": "harmonic phonons by finite displacements in r²SCAN", "program": "The DFT code for the forces and phonopy 4.13 for the interpolation, with our own scripts for the force constants and sums", "known_error": "In our tests on crystals that r²SCAN makes metals without moments, the entropy at 298 K was typically 2% from the measured one and at worst 13% too low (13 crystals), the highest optical frequency at Γ, without any longitudinal shift, typically 4% and at worst 14% (14), and the zone's boundary wasn't tested."}, "notes": ["The force constants are from frozen waves at 6 distinct wavevectors, on a superlattice that is at least 8 Å across. The softest waves were calculated again with more k-points.", "The electrons are smeared by 0.15 eV, which weakens any anomaly that comes from the Fermi surface.", "On a superlattice under 10 Å across the displacements may be off by 5% or more, since it has few of the long waves on which they rest.", "The sums over the modes are given whether or not the crystal survives to each temperature, and leave out anharmonicity, thermal expansion and the electrons' part.", "The k-points can move a metal's low modes far: in our tests a denser mesh raised one by half in one metal, and made a large imaginary one real in another.", "An instability that the Fermi surface causes between the calculated wavevectors could be missed, as could a weak one to a uniform strain.", "The Debye temperature is that of a Debye spectrum with the same mean frequency, and can lie far from the usual one, which rests on the sound waves.", "The dispersion's lines are in the reciprocal axes of the conventional cell, and run from Γ up to the wave that doubles the primitive cell. A point with * is interpolated, which is least sure for the lowest branches, and can make a real mode imaginary. On a superlattice under 10 Å across, a low mode with * can be off by half or more, as one was in our test of HfVGe.", "The values leave out spin–orbit coupling."], "structure": {"origin_choice": 2, "cell": {"a": 4.256, "c": 10.103}, "sites": [["Y", "2c", 0.25, 0.25, 0.2523], ["Cu", "2a", 0.75, 0.25, 0], ["Sb", "2b", 0.75, 0.25, 0.5], ["Sb", "2c", 0.25, 0.25, 0.8426]], "relaxed_in": "r²SCAN", "starting_structure": "a calculated one from the Materials Project"}, "values": {"has_imaginary_modes": false, "highest_frequency_cm-1": 180, "optical_frequencies_at_gamma_cm-1": [31, 31, 62, 62, 87, 100, 104, 104, 115, 115, 124, 124, 125, 128, 136, 138, 158, 158, 162, 174, 174], "frequencies_at_zone_boundary_cm-1": {"Z": [17, 17, 35, 35, 56, 57, 57, 57, 105, 111, 111, 112, 112, 124, 129, 130, 130, 132, 154, 158, 158, 160, 175, 175], "M": [36, 36, 64, 64, 76, 76, 96, 96, 112, 112, 115, 115, 116, 116, 127, 127, 153, 153, 160, 160, 172, 172, 180, 180], "A": [36, 36, 64, 64, 78, 78, 94, 94, 113, 113, 114, 114, 116, 116, 128, 128, 149, 149, 160, 160, 171, 171, 180, 180], "R": [50, 50, 64, 64, 80, 80, 106, 106, 111, 111, 123, 123, 131, 131, 145, 145, 150, 150, 154, 154, 156, 156, 172, 172], "X": [52, 52, 64, 64, 85, 85, 107, 107, 111, 111, 120, 120, 130, 130, 141, 141, 152, 152, 154, 154, 156, 156, 173, 173]}, "dispersion_cm-1": {"(ζ, 0, 0)": {"ζ = 0": [0, 0, 0, 31, 31, 62, 62, 87, 100, 104, 104, 115, 115, 124, 124, 125, 128, 136, 138, 158, 158, 162, 174, 174], "ζ = 1/8*": [21, 27, 38, 40, 48, 70, 71, 80, 99, 105, 112, 112, 116, 126, 126, 128, 128, 138, 139, 157, 161, 161, 173, 175], "ζ = 1/4*": [41, 48, 50, 61, 66, 79, 88, 93, 99, 107, 110, 120, 122, 123, 130, 135, 135, 144, 144, 154, 159, 168, 169, 175], "ζ = 3/8*": [50, 58, 59, 60, 71, 96, 96, 105, 110, 111, 115, 123, 124, 125, 132, 146, 147, 149, 150, 153, 157, 163, 172, 173], "ζ = 1/2": [52, 52, 64, 64, 85, 85, 107, 107, 111, 111, 120, 120, 130, 130, 141, 141, 152, 152, 154, 154, 156, 156, 173, 173]}, "(ζ, ζ, 0)": {"ζ = 0": [0, 0, 0, 31, 31, 62, 62, 87, 100, 104, 104, 115, 115, 124, 124, 125, 128, 136, 138, 158, 158, 162, 174, 174], "ζ = 1/8*": [28, 35, 51, 52, 52, 73, 76, 80, 99, 107, 112, 115, 117, 124, 125, 130, 131, 140, 141, 156, 161, 164, 172, 175], "ζ = 1/4*": [40, 51, 59, 71, 77, 82, 84, 98, 109, 114, 117, 119, 119, 121, 126, 138, 139, 145, 152, 157, 158, 171, 174, 175], "ζ = 3/8*": [36, 39, 70, 77, 80, 85, 89, 97, 103, 114, 114, 116, 117, 123, 127, 134, 147, 154, 157, 159, 167, 173, 176, 179], "ζ = 1/2": [36, 36, 64, 64, 76, 76, 96, 96, 112, 112, 115, 115, 116, 116, 127, 127, 153, 153, 160, 160, 172, 172, 180, 180]}, "(0, 0, ζ)": {"ζ = 0": [0, 0, 0, 31, 31, 62, 62, 87, 100, 104, 104, 115, 115, 124, 124, 125, 128, 136, 138, 158, 158, 162, 174, 174], "ζ = 1/8*": [7, 7, 15, 31, 31, 62, 62, 85, 101, 105, 105, 114, 114, 124, 125, 125, 128, 135, 142, 158, 158, 162, 174, 174], "ζ = 1/4*": [12, 12, 29, 33, 33, 60, 60, 78, 102, 107, 107, 114, 114, 123, 127, 127, 128, 134, 148, 158, 158, 162, 175, 175], "ζ = 3/8*": [16, 16, 34, 34, 43, 58, 58, 68, 104, 109, 109, 113, 113, 124, 128, 130, 130, 133, 152, 158, 158, 161, 175, 175], "ζ = 1/2": [17, 17, 35, 35, 56, 57, 57, 57, 105, 111, 111, 112, 112, 124, 129, 130, 130, 132, 154, 158, 158, 160, 175, 175]}}, "density_of_states": {"bin_width_cm-1": 10, "percent_of_modes": [0, 0, 1, 4, 4, 3, 4, 6, 5, 6, 7, 12, 10, 7, 6, 12, 5, 10]}, "mean_frequency_cm-1": 116, "mean_frequency_by_element_cm-1": {"Y": 123, "Cu": 110, "Sb": 116}, "debye_temperature_of_the_mean_frequency_K": 223, "widest_gap_cm-1": 0, "zero_point_energy_meV_per_atom": 21.6, "vibrational_free_energy_meV_per_atom": {"50 K": 21, "100 K": 14, "200 K": -12, "298 K": -50, "600 K": -210, "1000 K": -483}, "vibrational_entropy_J_per_K_mol_atoms": {"50 K": 6.2, "100 K": 17.1, "200 K": 32.2, "298 K": 41.8, "600 K": 58.9, "1000 K": 71.6}, "isochoric_heat_capacity_J_per_K_mol_atoms": {"50 K": 11.2, "100 K": 19.6, "200 K": 23.4, "298 K": 24.2, "600 K": 24.8, "1000 K": 24.9}, "isochoric_specific_heat_at_298_K_J_per_g_K": 0.245, "mean_on_site_force_constant_N_per_m": {"Y": 84, "Cu": 52, "Sb": 109}, "rms_displacement_along_one_axis_at_298_K_Å": {"Y": 0.093, "Cu": 0.142, "Sb": 0.096}, "rms_displacement_along_one_axis_at_0_K_Å": {"Y": 0.042, "Cu": 0.055, "Sb": 0.038}, "rms_displacement_by_axis_at_298_K_Å": {"Y": {"c": 0.099, "perpendicular to c": 0.09}, "Cu": {"c": 0.114, "perpendicular to c": 0.155}, "Sb": {"c": 0.114, "perpendicular to c": 0.085}}}, "ground_state": {"method": "r²SCAN", "program": "dft", "energy_above_hull_meV_per_atom": 0, "magnetic_order": "none"}, "notes_on_the_results": {"notes": ["The zone's boundary is listed only where a wave doubles the cell. The softest mode there has 55% of its kinetic energy on Sb, 26% on Cu and 19% on Y, and moves the atoms mostly perpendicular to c. Cu moves furthest.", "The spectrum has no gap wider than 6 cm⁻¹."]}, "run_times": {"this_property": ["r²SCAN single point, 2 runs (8 atoms): 19 s (512 k-points) and 29 s (1,152 k-points) on 4 vCPUs (AMD EPYC).", "r²SCAN single point, 26 runs: from 24 s (8 atoms, 512 k-points) to 1.7 min (16 atoms, 576 k-points) on 16 vCPUs (AMD EPYC), summing to 21 min.", "phonopy, phonon spectrum and thermal properties from given force constants (8 atoms): 2 s on 4 vCPUs (AMD EPYC).", "phonopy, phonon density of states from given force constants (8 atoms): 2 s on 4 vCPUs (AMD EPYC).", "phonopy, phonon dispersion from given force constants (8 atoms): 2 s on 4 vCPUs (AMD EPYC).", "Together these used 5.7 vCPU-hours."]}}